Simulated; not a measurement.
{"formula": "WO3", "space_group": "P2_1/c", "property": "relaxed structure and ground state", "method": {"name": "r²SCAN+rVV10", "program": "dft", "spin_orbit_shift_from": {"band gap": "r²SCAN+rVV10+SOC", "formation energy": "r²SCAN+rVV10+SOC"}, "in_general": "The crystal is relaxed with density functional theory in a plane-wave PAW code, using r²SCAN+rVV10, with spin. That is r²SCAN, a meta-GGA functional, with the nonlocal rVV10 term for dispersion forces. DFT starts from a learned potential's guess (PET-MAD or PET-OMat) where that lies near the starting structure, and from the starting structure too where the guess goes far. A few collinear magnetic orders are tried wherever a moment survives, and the relaxation keeps the starting symmetry unless such an order lowers it. All this is at 0 K, for perfectly ordered crystals, without zero-point energy, spin–orbit coupling or a Hubbard U."}, "values": {"volume_Å3_per_atom": 12.83, "density_g_per_cm3": 7.5, "formation_energy_eV_per_atom": -2.332, "cohesive_energy_eV_per_atom": 6.57, "band_gap_eV": 2.26, "least_direct_gap_eV": 2.26, "formation_energy_with_spin_orbit_eV_per_atom": -2.317, "band_gap_with_spin_orbit_eV": 2.19, "magnetic_order": "none"}, "structure": {"cell": {"a": 7.382, "b": 7.351, "c": 10.428, "beta": 133.49}, "sites": [["W", "4e", 0.0481, 0.017, 0.281], ["W", "4e", 0.4829, 0.5103, 0.7158], ["O", "4e", 0.0196, 0.2452, 0.7198], ["O", "4e", 0.2052, 0.036, 0.9949], ["O", "4e", 0.2165, 0.0448, 0.5072], ["O", "4e", 0.2863, 0.5432, 0.2915], ["O", "4e", 0.296, 0.5423, 0.7929], ["O", "4e", 0.4905, 0.7442, 0.2034]], "relaxed_in": "r²SCAN+rVV10", "starting_structure": "a measured one from the Crystallography Open Database", "before_relaxation": {"space_group": "P2_1/c", "cell": {"a": 7.306, "b": 7.54, "c": 10.527, "beta": 133.06}, "sites": [["W", "4e", 0.0269, 0.0353, 0.2807], ["W", "4e", 0.4606, 0.5269, 0.7141], ["O", "4e", 0.0219, 0.2432, 0.7318], ["O", "4e", 0.2088, 0.016, 0.9944], ["O", "4e", 0.2219, 0.0383, 0.5046], ["O", "4e", 0.2813, 0.5364, 0.2839], ["O", "4e", 0.2919, 0.535, 0.7894], ["O", "4e", 0.4992, 0.7395, 0.2152]]}}, "measured": ["Measured at an unlisted temperature: a = 7.306 Å, b = 7.540 Å, c = 10.527 Å and β = 133.06° (Loopstra and Rietveld, Acta Crystallographica B 25, 1420, 1969; COD 2106382). The relaxed volume is 3.1% smaller. In the measured cell, the relaxed fractional coordinates put every atom within 0.21 Å of its measured place."], "notes_on_the_results": {"notes": ["Relaxed WO₃: space group P2_1/c, 32 atoms in the primitive cell, 12.83 Å³ per atom, 7.50 g/cm³", "Neighbours: W1 and W2 have 6 O at 1.76 to 2.13 Å [WO₆ octahedron, uneven bonds, angles 79 to 101°]. O1 and O6 have 2 W at 1.81 to 2.00 Å (154° apart). O2, O3, O4 and O5 have 2 W (1 at 1.76 to 1.80 and 1 at 2.03 to 2.13 Å) (152 to 157° apart). The shortest W–W distance is 3.71 Å.", "DFT ends in this structure both from the starting structure and from a learned potential's guess.", "Formation energy: −2.332 eV per atom, from bcc W (space group Im-3m) and O₂ molecules.", "Cohesive energy: 6.57 eV per atom, from free atoms. The elements' own are W 8.40, O 2.85. The calculated values leave out spin–orbit coupling, which lowers the cohesive energy of this crystal by 0.11 eV per atom, to 6.46. That estimate combines the change in its formation energy with those in the elements' own cohesive energies.", "Magnetism: no moments survive from a start with parallel spins.", "Band gap (r²SCAN+rVV10): 2.26 eV, direct, at Γ. The valence bands are as high at a point near k = (0.19, 0.06, −0.2), to within 0.01 eV. Here k is in the reciprocal axes of the conventional cell.", "Band gap in r²SCAN+rVV10, with spin–orbit coupling: 2.19 eV, against 2.26 eV without it. With it the gap is direct, or nearly so.", "In r²SCAN+rVV10 the coupling raises the formation energy by 0.015 eV per atom, to −2.317."]}, "run_times": {"this_calculation": ["The learned potential PET-MAD, first guess at the structure, which DFT may not use (32 atoms): 19 s on 4 vCPUs (Intel Xeon).", "r²SCAN+rVV10 single point, 3 runs (32 atoms): from 14 s (3×3×3 k-mesh) to 35 s (3×3×3 k-mesh, spin-polarised) on 4 vCPUs (Intel Xeon 6975P-C), summing to 73 s.", "r²SCAN+rVV10 single point (32 atoms, 96 k-points): 26 s on 16 vCPUs (Intel Xeon).", "r²SCAN+rVV10 relaxation, 3 runs (32 atoms): from 10 s (3×3×3 k-mesh, 6 steps) to 20 s (3×3×3 k-mesh, 16 steps) on 16 vCPUs (AMD EPYC), summing to 49 s.", "r²SCAN+rVV10 single point with band energies, 2 runs (32 atoms, 3×3×3 k-mesh): 10 s (bands at 46 k-points) and 13 s (bands at 15 k-points) on 16 vCPUs.", "r²SCAN+rVV10 single point with band energies (32 atoms, 3×3×3 k-mesh, bands at 15 k-points): 29 s on 4 vCPUs (Intel Xeon Platinum 8488C).", "r²SCAN+rVV10+SOC single point with band energies (32 atoms, 3×3×3 k-mesh, bands at 11 k-points): 17 s on 16 vCPUs (AMD EPYC).", "Together these used 39 vCPU-minutes."]}}